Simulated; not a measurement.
{"fragment": "Ir(CH2CHCH2)2(CH2CHCH)", "formula": "IrC9H14", "face": "Ir(100)", "about": "Part of a network of reactions for the thermal atomic layer deposition of Ir on itself. The slab was cut from the crystal at rev-vdW-DF2's lattice (a = 3.859 Å), and is 7.7 Å thick, with its lowest 60% of atoms held. In rev-vdW-DF2 its surface energy is 22% above that of the lowest face that was tried, (111). In rev-vdW-DF2's tests of this slab with Cl, CO and an adatom, a finer k-mesh than the energies' moved an energy of adsorption by up to 0.009 eV (0.5%), a wider cell (where the site was the same) by 0.02 eV (0.9%), and more held layers by 0.06 eV (3.3%), where the percentages are of those energies' mean size. This face is as it was cut. A real clean Ir(100) takes on a denser, nearly hexagonal top layer, which many adsorbates undo, and which wasn't calculated.", "method": "Plane-wave PAW DFT. rev-vdW-DF2 made the structures and vibrations, from starts that learned potentials proposed, and r²SCAN+rVV10, optB88-vdW and RPBE are single points on those structures. optB88-vdW is close kin to rev-vdW-DF2, so their agreement shows little, and RPBE has no dispersion, so it binds large fragments too weakly. A star marks what is adsorbed. Each fragment is alone in its cell on a clean face, where a film that grows is crowded and rough. Energies are electronic, with no zero-point energy unless they say so. The slab is Ir125, with its lowest 75 atoms held, in a cell of 1.86 nm² by 25 Å, with a dipole correction. Its k-mesh is 2×2 shifted for structures and 3×3 shifted for energies, which are extrapolated from a Gaussian smearing of 0.2 eV. Each energy had a search for lower electronic states. rev-vdW-DF2's also tested for a magnet, and the other methods have spin only where it found one. Free molecules and solids were relaxed in rev-vdW-DF2 too, in cells and meshes of their own, and each method has one cutoff for them and the slab. Atoms count as bonded within 1.22 times the sum of their covalent radii plus 0.1 Å, and hollows of different stacking aren't told apart. Wavenumbers are with the slab held still, so by the reduced mass the stretch of a bond to one of its atoms is too low, by up to about half where that atom is much the lighter.", "search": "The learned potential PET-MAD relaxed 112 starts, which were made by docking it at random sites. It then tried 96 changes to the lowest. Another learned potential relaxed 144 more starts. DFT relaxed 5 of the proposed structures. Its state came from none of those searches' starts, but from a second search or a saddle's descent.", "known_errors": ["Against 9 binding energies of H, O and small molecules on Ru, Rh and Ir, derived from measurements, the mean absolute error was 0.33 eV (29% of the mean size) in rev-vdW-DF2, 0.49 (43%) in r²SCAN+rVV10, 0.33 (29%) in optB88-vdW and 0.29 (25%) in RPBE. In rev-vdW-DF2, all of them were too strong. RPBE's error is mostly that of NH₃ and two alkanes, which it binds too weakly or not at all. In rev-vdW-DF2, 7 differences between them of over 0.2 eV (0.61 on average) were 25% off, and 100% had the right sign. So rev-vdW-DF2 missed our pass mark (0.2 eV and 25%, with differences under 50% off and 85% right in sign). Trends between faces are barely tested. No measured case had a halogen, a precursor or a large ligand, or was on Mo or a compound.", "In all 26 whole reactions that were checked against tabulated enthalpies (of metal halides, carbonyls and RuO₄), all four methods put the way from the gaseous precursor to the film too far uphill, by a mean 1.6 to 1.9 eV a molecule (47% to 57% of the mean size). Their spread doesn't show this error, and how it's shared among the steps is unknown.", "A random 75 early fragments were searched again, about three times as hard and from another seed. In rev-vdW-DF2 that found a state over 0.1 eV lower (3% of a mean formation energy) in 6 of them, by at most 0.8 eV. The larger ones among them had had about 50 to 65 starts on PET-MAD, where later ones have 112."], "first_starts_that_became_something_else_on_PET-MAD": {"Ir(CH2CHCH2)(CH2CHCH)2* + H*": 9, "Ir(CH2CHCH2)2(CH2CHC)* + H*": 8, "Ir(CH2CHCH2)(CH2CHCH)* + CH2CHCH2*": 6, "Ir(CH2CHCH2)(CH2CCH2)(CH2CHCH)* + H*": 5, "others": 20}, "formation_energy_eV": {"reaction": "Ir(solid) + 9 CH4(g) → Ir(CH2CHCH2)2(CH2CHCH)* + 11 H2(g)", "rev-vdW-DF2": 5.79, "r²SCAN+rVV10": 6.22, "optB88-vdW": 5.86, "RPBE": 9.36, "range": "3.57 eV, 52% of their mean size (0.43 eV without RPBE)", "signs": "agree"}, "in_rev-vdW-DF2": {"bonded": "Ir to 4 Ir; C to 1 Ir (×6)", "bonds_to_the_slab_Å": {"Ir1–Ir(s)": [2.61, 2.67, 2.72, 2.77], "C2–Ir(s)": [2.12], "C5–Ir(s)": [2.27], "C10–Ir(s)": [2.19], "C18–Ir(s)": [2.12], "C20–Ir(s)": [2.25], "C22–Ir(s)": [2.13]}, "own_bonds_Å": {"C2–C5": 1.49, "Ir1–C7": 2.12, "C5–C7": 1.48, "Ir1–C13": 2.16, "C10–C13": 1.47, "Ir1–C15": 2.14, "C13–C15": 1.43, "Ir1–C18": 2.1, "C18–C20": 1.48, "C20–C22": 1.48}, "bader_charge_e": -0.2, "bader_charges_e": {"Ir1": 0.37, "C2": -0.12, "C5": -0.07, "C7": -0.08, "C10": -0.11, "C13": -0.09, "C15": -0.1, "C18": -0.22, "C20": -0.09, "C22": -0.11}, "work_function_eV": {"clean": 5.81, "with_it": 4.98}, "d_band_centre_of_the_bonded_atoms_when_clean_eV": -2.03, "largest_move_of_a_slab_atom_Å": 0.19, "wavenumbers_cm-1": "73 79 88 100 110 130 144 167 194 200 249 321 346 373 391 396 407 431 479 494 502 519 568 585 669 681 704 759 766 785 854 877 882 909 919 921 931 975 998 1012 1025 1027 1054 1078 1089 1123 1168 1171 1188 1239 1287 1305 1344 1376 1379 1385 1405 1442 2858 2927 2931 2945 2955 2960 2968 2981 2995 3003 3006 3024 3029 3088", "poses_and_their_eV_above_it_on_the_structures_mesh": [["Ir to 4 Ir; C to 1 Ir (×6)", 0.0], ["Ir to 4 Ir; C to 1 Ir (×2); C to 2 Ir (×3); H to 1 Ir (×2)", 0.2], ["Ir to 4 Ir; C to 1 Ir (×5)", 0.29], ["Ir to 4 Ir; C to 1 Ir (×3); H to 1 Ir (×3); C to 2 Ir (×2)", 0.31], ["Ir to 4 Ir; C to 1 Ir (×3); C to 2 Ir (×2); H to 1 Ir", 0.34]], "structure_Å": "Ir1 0.00 0.00 1.90; C2 3.69 -1.86 2.11; H3 4.14 -2.83 2.39; H4 4.22 -1.03 2.60; C5 2.22 -1.82 2.26; H6 1.77 -2.79 2.48; C7 1.65 -0.69 3.04; H8 2.39 0.11 3.17; H9 1.28 -1.00 4.03; C10 -2.17 -1.89 2.23; H11 -2.29 -2.97 2.33; H12 -3.15 -1.39 2.31; C13 -1.17 -1.32 3.15; H14 -0.52 -2.05 3.65; C15 -1.23 0.02 3.65; H16 -2.14 0.60 3.49; H17 -0.69 0.26 4.57; C18 0.98 1.85 2.03; H19 1.94 1.78 2.55; C20 0.50 3.25 2.07; H21 1.13 3.91 2.68; C22 -0.94 3.60 2.08; H23 -1.60 2.82 2.48; H24 -1.13 4.57 2.56; Ir(s) -1.50 -1.56 0.17; Ir(s) -1.46 1.17 -0.01; Ir(s) 1.37 -1.59 0.17; Ir(s) 1.34 1.23 0.03; Ir(s) 4.03 -1.57 0.04; Ir(s) 1.27 3.90 0.06; Ir(s) -1.44 3.89 0.04"}, "run_times": ["a search for a fragment's poses with the learned potential PET-MAD (149 atoms): 1,761 s on 16 vCPUs (AMD EPYC).", "relaxations with a learned potential, and not DFT (149 atoms): 35 s on one shared H100.", "rev-vdW-DF2 relaxation of a slab, 6 runs (125 to 149 atoms): 186 to 607 s each on 16 vCPUs (AMD EPYC, Intel Xeon).", "a run of the DFT code that needed more memory, 2 runs (125 to 149 atoms): 411 to 450 s each on 16 vCPUs (Intel Xeon).", "rev-vdW-DF2 single point on a slab, with a search for lower electronic states, 2 runs (125 to 149 atoms): 441 to 863 s each on 32 vCPUs (AMD EPYC, Intel Xeon).", "r²SCAN+rVV10 single point on a slab, with a search for lower electronic states, 2 runs (125 to 149 atoms): 405 to 649 s each on 16 vCPUs (AMD EPYC, Intel Xeon).", "optB88-vdW single point on a slab, with a search for lower electronic states, 2 runs (125 to 149 atoms): 155 to 187 s each on 16 vCPUs (AMD EPYC).", "RPBE single point on a slab, with a search for lower electronic states, 2 runs (125 to 149 atoms): 231 to 313 s each on 16 vCPUs (Intel Xeon).", "rev-vdW-DF2 single point on a slab, with a search for lower electronic states (125 atoms): 291 s on 16 vCPUs (Intel Xeon).", "rev-vdW-DF2 force constants of an adsorbate by finite differences in the DFT code, 4 runs (149 atoms): 1,469 to 3,763 s each on 16 vCPUs (AMD EPYC, Intel Xeon)."]}